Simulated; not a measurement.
{"formula": "BaMnSiSe4", "space_group": "P2_1/m", "property": "altermagnetism and spin splitting", "method": {"name": "r²SCAN+rVV10", "program": "dft", "known_error": "Its classing of a given order agreed with a second analysis for all 137 antiferromagnets in our tests, so it is as sure as the calculated order and structure."}, "notes": ["These values belong to the calculated collinear order, which may well not be the real one, and another order would have others.", "In the calculated order, spins are opposed in half of the Mn–Mn pairs at 4.09 Å and in half at 5.52 Å. The real crystal's pattern can be another.", "The remaining notes are on the crystal's structure and ground state.", "Without a U, the gap in r²SCAN+rVV10 of a compound with moments on an open d shell can be several times too narrow.", "r²SCAN+rVV10 can choose the wrong magnetic order, or give one to a crystal that really has none."], "values": {"is_altermagnet": false, "largest_spin_moment_within_a_sphere_μB": 4.32}, "structure": {"cell": {"a": 6.25, "b": 7.084, "c": 8.663, "beta": 105.61}, "sites": [["Ba", "2e", 0.2371, 0.25, 0.0638], ["Mn", "2e", 0.1671, 0.25, 0.5134], ["Si", "2e", 0.7814, 0.25, 0.6826], ["Se", "2e", 0.5327, 0.25, 0.4423], ["Se", "2e", 0.6613, 0.25, 0.9049], ["Se", "4f", 0.034, 0.0071, 0.7115]], "relaxed_in": "r²SCAN+rVV10", "starting_structure": "a calculated one from the Alexandria database"}, "ground_state": {"method": "r²SCAN+rVV10", "program": "dft", "energy_above_hull_meV_per_atom": 69, "magnetic_order": "antiferromagnetic"}, "notes_on_the_results": {"notes": ["It isn't an altermagnet, since a translation takes one spin's atoms to the other's, which makes the two spins' bands the same at every k-point. None of the orders that were searched is one."]}}